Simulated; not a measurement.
{"formula": "CaYAg6", "space_group": "C2/m", "property": "plasma frequency and Fermi velocity", "method": {"name": "r²SCAN", "program": "The DFT code and BoltzTraP2 26.3.1", "known_error": "In our tests on 28 metals, its plasma frequencies missed the measured ones by 13% in the median and were mostly too high, most of all in the magnets Fe and FeSn, at 1.7 and 2.6 times the measured."}, "notes": ["BoltzTraP2 interpolated the bands from 2770 irreducible k-points. The sums over the Fermi surface are at 300 K, without spin–orbit coupling. The plasma frequency is Drude's, unscreened. All electrons are taken to have one mean free path λ, which isn't calculated. Correlations that make electrons heavier are left out."], "values": {"plasma_frequency_eV": 4.93, "rms_fermi_velocity_1e5_m_per_s": 6.59, "resistivity_times_mean_free_path_1e-16_ohm_m2": 14.2, "lowest_plasma_frequency_eV": 4.55, "highest_plasma_frequency_eV": 5.22, "resistivity_times_mean_free_path_along_best_axis_1e-16_ohm_m2": 13.0, "resistivity_times_mean_free_path_along_worst_axis_1e-16_ohm_m2": 16.0}, "structure": {"cell": {"a": 9.396, "b": 4.407, "c": 8.863, "beta": 118.2}, "sites": [["Ca", "2a", 0, 0, 0], ["Y", "2c", 0, 0, 0.5], ["Ag", "4i", 0.2479, 0, 0.8738], ["Ag", "4i", 0.2507, 0, 0.3758], ["Ag", "4i", 0.4994, 0, 0.2522]], "relaxed_in": "r²SCAN", "starting_structure": "a calculated one from the Alexandria database"}, "ground_state": {"method": "r²SCAN", "program": "dft", "energy_above_hull_meV_per_atom": 62, "magnetic_order": "none"}, "notes_on_the_results": {"notes": ["The plasma frequency is 5.22 eV along b, 5.00 at 10° from [10−1] and 4.55 at 6° from [101], with a root mean square of 4.93. On their own k-mesh, these sums have 0.43 states per eV and atom at the Fermi level.", "The resistivity times λ is 13.0 × 10⁻¹⁶ Ω m² along b, 14.0 at 3° from [10−1] and 16.0 along [101], with a harmonic mean of 14.2."]}, "run_times": {"this_property": ["r²SCAN single point with band energies, 9 runs (8 atoms, 324 k-points): from 10 s (bands at 134 k-points) to 25 s (bands at 320 k-points) on 16 vCPUs (AMD EPYC), summing to 2.9 min.", "BoltzTraP2, band interpolation and Boltzmann transport, 4 runs (8 atoms, 5 bands): from 8 s (134 irreducible k-points) to 44 s (2,770 irreducible k-points) on 4 vCPUs (AMD EPYC), summing to 71 s.", "Together these used 50 vCPU-minutes."]}}